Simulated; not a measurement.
{"material": "amorphous Zr₀.₉Mg₀.₁O₁.₉ on 4H-SiC", "family": "amorphous insulators on GaN and silicon carbide", "design": {"channel": "4H-SiC", "host": "Zr", "guest": "Mg", "share": 0.1, "nitrogen": 0}, "what": "one periodic stack of amorphous Zr₀.₉Mg₀.₁O₁.₉ and 4H-SiC(0001), with two interfaces", "formula": "Mg3Zr29C120H24O73Si120", "method": "Quenched from the melt with the learned potential PET-MAD, and partly relaxed in r²SCAN with the channel's inner planes held. The barriers use this stack's line-up, HSE06 edges for the channel, and dielectric-dependent PBE0 edges for the vibrating glass. The channel is two mirrored halves, whose backs are capped with hydrogen and face each other across a gap.", "check_against_measurements": {"summary": "Barriers for holes were compared with 18 photoemission values from three groups, mostly of simple oxides on GaN. A change of insulator within one group's values was 0.63 eV off, against 1.03 eV for predicting no change, but among the metal oxides alone it was hardly better than predicting no change. Barriers for electrons failed the same check (1.6 eV off, no better than no change), and oxynitrides, the interface's own dipole and the other properties are unchecked.", "properties": {"barrier for holes": {"bar": "missed, with an error in a change of 0.63 eV, where 0.5 was allowed and predicting no change gives 1.03", "least_change_taken_as_resolved": "0.65 eV"}}, "failed": {"barrier for electrons": "an error in a change of 1.63 eV, against a bar of 0.50 and 1.60 for predicting no change"}}, "known_limit": "Against 12 measured cases on GaN and SiC, ten of this method's conduction edges were within about 0.8 eV, as often high as low. MgO's was about 3 eV too low, and that of an oxide of Al and Ti 1.5 eV too high. So a change in the barrier for electrons between insulators was no better than predicting none.", "caveats": ["By our own rule, a cell is partly crystallised if its cations' strongest Bragg peak is over half a perfect crystal's. Glassy ones have 0.15 to 0.4 of it, and some lie between.", "The hybrid's gaps of these glasses can miss those of real films by about 2 eV either way. Silica's is 9.9 eV against a measured 8.9 (Afanas'ev and Stesmans, 2000), and MgO's barriers on GaN are 2.3 eV for holes and 0.1 for electrons, against a measured 1.2 and 2.8 (Supardan and colleagues, 2019)."], "quench_ps": 13.8, "partly_crystallised": false, "strongest_bragg_peak_of_the_cations": 0.31, "barriers_ev": {"electrons": 0.562, "holes": 1.822}, "r2scan_gap_at_one_k_point_ev": 2.883, "largest_force_left_ev_angstrom": 0.107, "structure_from_learned_potential": {"lattice_angstrom": [[9.228, 5.328, 0.0], [-9.228, 5.328, 0.0], [0.0, 0.0, 44.157]], "sites_fractional": [["Si", 0.004, 0.5042, 0.6211], ["Si", 0.1688, 0.8349, 0.6205], ["Si", 0.0024, 0.0012, 0.6208], ["Si", 0.166, 0.3336, 0.6214], ["Si", 0.3351, 0.6711, 0.6218], ["Si", 0.3348, 0.1672, 0.6219], ["Si", 0.5038, 0.5015, 0.6211], ["Si", 0.6667, 0.833, 0.6186], ["Si", 0.5012, 0.0015, 0.6198], ["Si", 0.6678, 0.3331, 0.6216], ["Si", 0.8345, 0.6692, 0.6205], ["Si", 0.834, 0.1673, 0.6204], ["C", 0.1691, 0.6688, 0.6066], ["C", 0.3345, 0.002, 0.6065], ["C", 0.1692, 0.169, 0.607], ["C", 0.335, 0.5022, 0.608], ["C", 0.4999, 0.8344, 0.606], ["C", 0.5009, 0.3338, 0.6073], ["C", 0.6672, 0.6664, 0.6056], ["C", 0.835, 0.0009, 0.6065], ["C", 0.6679, 0.1677, 0.6062], ["C", 0.835, 0.501, 0.6075], ["C", 0.002, 0.8344, 0.6064], ["C", 0.0013, 0.3356, 0.6067], ["Si", 0.167, 0.6669, 0.5637], ["Si", 0.3333, 0.0005, 0.5637], ["Si", 0.1674, 0.1672, 0.564], ["Si", 0.3336, 0.5004, 0.5643], ["Si", 0.4994, 0.8333, 0.5634], ["Si", 0.4999, 0.3332, 0.5641], ["Si", 0.6665, 0.6662, 0.5633], ["Si", 0.8338, 0.0003, 0.5636], ["Si", 0.6669, 0.167, 0.5636], ["Si", 0.8336, 0.4999, 0.5641], ["Si", 0.0003, 0.8335, 0.5637], ["Si", 0.0003, 0.3339, 0.5638], ["C", 0.1667, 0.5, 0.5494], ["C", 0.3333, 0.8333, 0.5494], ["C", 0.1667, 1.0, 0.5494], ["C", 0.3333, 0.3333, 0.5494], ["C", 0.5, 0.6667, 0.5494], ["C", 0.5, 0.1667, 0.5494], ["C", 0.6667, 0.5, 0.5494], ["C", 0.8333, 0.8333, 0.5494], ["C", 0.6667, 1.0, 0.5494], ["C", 0.8333, 0.3333, 0.5494], ["C", 0.0, 0.6667, 0.5494], ["C", 0.0, 0.1667, 0.5494], ["Si", 0.1667, 0.5, 0.5066], ["Si", 0.3333, 0.8333, 0.5066], ["Si", 0.1667, 1.0, 0.5066], ["Si", 0.3333, 0.3333, 0.5066], ["Si", 0.5, 0.6667, 0.5066], ["Si", 0.5, 0.1667, 0.5066], ["Si", 0.6667, 0.5, 0.5066], ["Si", 0.8333, 0.8333, 0.5066], ["Si", 0.6667, 1.0, 0.5066], ["Si", 0.8333, 0.3333, 0.5066], ["Si", 0.0, 0.6667, 0.5066], ["Si", 0.0, 0.1667, 0.5066], ["C", 0.1667, 0.6667, 0.4923], ["C", 0.3333, 0.0, 0.4923], ["C", 0.1667, 0.1667, 0.4923], ["C", 0.3333, 0.5, 0.4923], ["C", 0.5, 0.8333, 0.4923], ["C", 0.5, 0.3333, 0.4923], ["C", 0.6667, 0.6667, 0.4923], ["C", 0.8333, 0.0, 0.4923], ["C", 0.6667, 0.1667, 0.4923], ["C", 0.8333, 0.5, 0.4923], ["C", 0.0, 0.8333, 0.4923], ["C", 0.0, 0.3333, 0.4923], ["Si", 0.1667, 0.6667, 0.4495], ["Si", 0.3333, 0.0, 0.4495], ["Si", 0.1667, 0.1667, 0.4495], ["Si", 0.3333, 0.5, 0.4495], ["Si", 0.5, 0.8333, 0.4495], ["Si", 0.5, 0.3333, 0.4495], ["Si", 0.6667, 0.6667, 0.4495], ["Si", 0.8333, 0.0, 0.4495], ["Si", 0.6667, 0.1667, 0.4495], ["Si", 0.8333, 0.5, 0.4495], ["Si", 0.0, 0.8333, 0.4495], ["Si", 0.0, 0.3333, 0.4495], ["C", 1.0, 0.5, 0.4354], ["C", 0.1667, 0.8333, 0.4354], ["C", 0.0, 0.0, 0.4354], ["C", 0.1667, 0.3333, 0.4354], ["C", 0.3333, 0.6667, 0.4354], ["C", 0.3333, 0.1667, 0.4354], ["C", 0.5, 0.5, 0.4354], ["C", 0.6667, 0.8333, 0.4354], ["C", 0.5, 1.0, 0.4354], ["C", 0.6667, 0.3333, 0.4354], ["C", 0.8333, 0.6667, 0.4354], ["C", 0.8333, 0.1667, 0.4354], ["Si", 1.0, 0.5, 0.3925], ["Si", 0.1667, 0.8333, 0.3925], ["Si", 0.0, 0.0, 0.3925], ["Si", 0.1667, 0.3333, 0.3925], ["Si", 0.3333, 0.6667, 0.3925], ["Si", 0.3333, 0.1667, 0.3925], ["Si", 0.5, 0.5, 0.3925], ["Si", 0.6667, 0.8333, 0.3925], ["Si", 0.5, 1.0, 0.3925], ["Si", 0.6667, 0.3333, 0.3925], ["Si", 0.8333, 0.6667, 0.3925], ["Si", 0.8333, 0.1667, 0.3925], ["C", 0.1667, 0.6667, 0.3782], ["C", 0.3333, 0.0, 0.3782], ["C", 0.1667, 0.1667, 0.3782], ["C", 0.3333, 0.5, 0.3782], ["C", 0.5, 0.8333, 0.3782], ["C", 0.5, 0.3333, 0.3782], ["C", 0.6667, 0.6667, 0.3782], ["C", 0.8333, 0.0, 0.3782], ["C", 0.6667, 0.1667, 0.3782], ["C", 0.8333, 0.5, 0.3782], ["C", 0.0, 0.8333, 0.3782], ["C", 0.0, 0.3333, 0.3782], ["H", 0.1667, 0.6667, 0.354], ["H", 0.3333, 0.0, 0.354], ["H", 0.1667, 0.1667, 0.354], ["H", 0.3333, 0.5, 0.354], ["H", 0.5, 0.8333, 0.354], ["H", 0.5, 0.3333, 0.354], ["H", 0.6667, 0.6667, 0.354], ["H", 0.8333, 0.0, 0.354], ["H", 0.6667, 0.1667, 0.354], ["H", 0.8333, 0.5, 0.354], ["H", 0.0, 0.8333, 0.354], ["H", 0.0, 0.3333, 0.354], ["Si", 0.9971, 0.5013, 0.9983], ["Si", 0.1678, 0.8368, 0.0006], ["Si", 0.0019, 0.0019, 0.0002], ["Si", 0.1682, 0.3381, 0.9997], ["Si", 0.3331, 0.6707, 0.0015], ["Si", 0.3367, 0.17, 0.0014], ["Si", 0.497, 0.5038, 0.9995], ["Si", 0.6662, 0.8369, 0.0002], ["Si", 0.5003, 0.0035, 0.9998], ["Si", 0.6663, 0.3417, 0.9991], ["Si", 0.837, 0.6702, 0.0004], ["Si", 0.8325, 0.1694, 0.9987], ["C", 0.1635, 0.6672, 0.0137], ["C", 0.3346, 0.0027, 0.0148], ["C", 0.1678, 0.17, 0.0136], ["C", 0.3331, 0.5026, 0.0146], ["C", 0.5013, 0.8374, 0.0147], ["C", 0.5001, 0.3387, 0.0143], ["C", 0.6669, 0.6687, 0.0131], ["C", 0.8344, 0.0035, 0.0136], ["C", 0.6675, 0.1726, 0.013], ["C", 0.8343, 0.5032, 0.014], ["C", 0.0006, 0.836, 0.0149], ["C", 0.9998, 0.3358, 0.0132], ["Si", 0.1654, 0.6662, 0.0568], ["Si", 0.3337, 0.0003, 0.0573], ["Si", 0.1666, 0.1672, 0.0569], ["Si", 0.3333, 0.5, 0.0572], ["Si", 0.5005, 0.8343, 0.0572], ["Si", 0.5002, 0.3345, 0.0571], ["Si", 0.6665, 0.6667, 0.0567], ["Si", 0.8335, 0.0008, 0.0568], ["Si", 0.667, 0.168, 0.0564], ["Si", 0.8338, 0.5004, 0.0569], ["Si", 1.0, 0.8337, 0.0573], ["Si", 0.9998, 0.3339, 0.0565], ["C", 0.1667, 0.5, 0.0712], ["C", 0.3333, 0.8333, 0.0712], ["C", 0.1667, 1.0, 0.0712], ["C", 0.3333, 0.3333, 0.0712], ["C", 0.5, 0.6667, 0.0712], ["C", 0.5, 0.1667, 0.0712], ["C", 0.6667, 0.5, 0.0712], ["C", 0.8333, 0.8333, 0.0712], ["C", 0.6667, 1.0, 0.0712], ["C", 0.8333, 0.3333, 0.0712], ["C", 0.0, 0.6667, 0.0712], ["C", 0.0, 0.1667, 0.0712], ["Si", 0.1667, 0.5, 0.114], ["Si", 0.3333, 0.8333, 0.114], ["Si", 0.1667, 1.0, 0.114], ["Si", 0.3333, 0.3333, 0.114], ["Si", 0.5, 0.6667, 0.114], ["Si", 0.5, 0.1667, 0.114], ["Si", 0.6667, 0.5, 0.114], ["Si", 0.8333, 0.8333, 0.114], ["Si", 0.6667, 1.0, 0.114], ["Si", 0.8333, 0.3333, 0.114], ["Si", 0.0, 0.6667, 0.114], ["Si", 0.0, 0.1667, 0.114], ["C", 0.1667, 0.6667, 0.1283], ["C", 0.3333, 0.0, 0.1283], ["C", 0.1667, 0.1667, 0.1283], ["C", 0.3333, 0.5, 0.1283], ["C", 0.5, 0.8333, 0.1283], ["C", 0.5, 0.3333, 0.1283], ["C", 0.6667, 0.6667, 0.1283], ["C", 0.8333, 0.0, 0.1283], ["C", 0.6667, 0.1667, 0.1283], ["C", 0.8333, 0.5, 0.1283], ["C", 0.0, 0.8333, 0.1283], ["C", 0.0, 0.3333, 0.1283], ["Si", 0.1667, 0.6667, 0.1711], ["Si", 0.3333, 0.0, 0.1711], ["Si", 0.1667, 0.1667, 0.1711], ["Si", 0.3333, 0.5, 0.1711], ["Si", 0.5, 0.8333, 0.1711], ["Si", 0.5, 0.3333, 0.1711], ["Si", 0.6667, 0.6667, 0.1711], ["Si", 0.8333, 0.0, 0.1711], ["Si", 0.6667, 0.1667, 0.1711], ["Si", 0.8333, 0.5, 0.1711], ["Si", 0.0, 0.8333, 0.1711], ["Si", 0.0, 0.3333, 0.1711], ["C", 1.0, 0.5, 0.1852], ["C", 0.1667, 0.8333, 0.1852], ["C", 0.0, 0.0, 0.1852], ["C", 0.1667, 0.3333, 0.1852], ["C", 0.3333, 0.6667, 0.1852], ["C", 0.3333, 0.1667, 0.1852], ["C", 0.5, 0.5, 0.1852], ["C", 0.6667, 0.8333, 0.1852], ["C", 0.5, 1.0, 0.1852], ["C", 0.6667, 0.3333, 0.1852], ["C", 0.8333, 0.6667, 0.1852], ["C", 0.8333, 0.1667, 0.1852], ["Si", 1.0, 0.5, 0.2281], ["Si", 0.1667, 0.8333, 0.2281], ["Si", 0.0, 0.0, 0.2281], ["Si", 0.1667, 0.3333, 0.2281], ["Si", 0.3333, 0.6667, 0.2281], ["Si", 0.3333, 0.1667, 0.2281], ["Si", 0.5, 0.5, 0.2281], ["Si", 0.6667, 0.8333, 0.2281], ["Si", 0.5, 1.0, 0.2281], ["Si", 0.6667, 0.3333, 0.2281], ["Si", 0.8333, 0.6667, 0.2281], ["Si", 0.8333, 0.1667, 0.2281], ["C", 0.1667, 0.6667, 0.2424], ["C", 0.3333, 0.0, 0.2424], ["C", 0.1667, 0.1667, 0.2424], ["C", 0.3333, 0.5, 0.2424], ["C", 0.5, 0.8333, 0.2424], ["C", 0.5, 0.3333, 0.2424], ["C", 0.6667, 0.6667, 0.2424], ["C", 0.8333, 0.0, 0.2424], ["C", 0.6667, 0.1667, 0.2424], ["C", 0.8333, 0.5, 0.2424], ["C", 0.0, 0.8333, 0.2424], ["C", 0.0, 0.3333, 0.2424], ["H", 0.1667, 0.6667, 0.2666], ["H", 0.3333, 0.0, 0.2666], ["H", 0.1667, 0.1667, 0.2666], ["H", 0.3333, 0.5, 0.2666], ["H", 0.5, 0.8333, 0.2666], ["H", 0.5, 0.3333, 0.2666], ["H", 0.6667, 0.6667, 0.2666], ["H", 0.8333, 0.0, 0.2666], ["H", 0.6667, 0.1667, 0.2666], ["H", 0.8333, 0.5, 0.2666], ["H", 0.0, 0.8333, 0.2666], ["H", 0.0, 0.3333, 0.2666], ["O", 0.4914, 0.6656, 0.8474], ["Zr", 0.1731, 0.6802, 0.6923], ["O", 0.8475, 0.1118, 0.8372], ["O", 0.3368, 0.6717, 0.9652], ["Zr", 0.1492, 0.9888, 0.6875], ["O", 0.172, 0.4914, 0.7038], ["Zr", 0.336, 0.4568, 0.6901], ["Zr", 0.3729, 0.5922, 0.9286], ["O", 0.4385, 0.4711, 0.8979], ["O", 0.3975, 0.1088, 0.7753], ["O", 0.8894, 0.3964, 0.8428], ["Zr", 0.6888, 0.6856, 0.6872], ["O", 0.1682, 0.3457, 0.9622], ["O", 0.2555, 0.919, 0.9016], ["O", 0.836, 0.1709, 0.9611], ["O", 0.8238, 0.6755, 0.6571], ["Zr", 0.0051, 0.3185, 0.934], ["Zr", 0.8515, 0.0369, 0.74], ["Zr", 0.1559, 0.4505, 0.7532], ["Zr", 0.7635, 0.4529, 0.7445], ["O", 0.5034, 0.002, 0.6572], ["O", 0.1744, 0.5104, 0.9115], ["O", 0.0978, 0.0689, 0.857], ["O", 0.7988, 0.8292, 0.8584], ["Zr", 0.3138, 0.8795, 0.7546], ["O", 0.3331, 0.0685, 0.7147], ["Zr", 0.8095, 0.2256, 0.8033], ["Zr", 0.2516, 0.2862, 0.8701], ["O", 0.3045, 0.1993, 0.9081], ["O", 0.1725, 0.8357, 0.658], ["Mg", 0.3768, 0.2295, 0.7434], ["O", 0.3794, 0.2846, 0.8381], ["O", 0.6109, 0.1697, 0.8334], ["Zr", 0.33, 0.6245, 0.8217], ["Mg", 0.1618, 0.7885, 0.811], ["O", 0.8856, 0.3742, 0.9041], ["O", 0.1616, 0.3353, 0.6589], ["O", 0.9773, 0.4877, 0.9605], ["O", 0.0474, 0.2332, 0.8966], ["O", 0.1709, 0.8502, 0.9641], ["O", 0.0233, 0.9942, 0.7219], ["O", 0.3457, 0.1736, 0.9639], ["O", 0.3493, 0.8072, 0.7934], ["O", 0.366, 0.8306, 0.7115], ["Zr", 0.6282, 0.6089, 0.8656], ["O", 0.8478, 0.6767, 0.9627], ["O", 0.9888, 0.2364, 0.7248], ["O", 0.6717, 0.8412, 0.9628], ["O", 0.5708, 0.3311, 0.7234], ["O", 0.5112, 0.5058, 0.6591], ["Zr", 0.8459, 0.8112, 0.8143], ["O", 0.679, 0.4568, 0.854], ["O", 0.7414, 0.6574, 0.9093], ["O", 0.0067, 0.9922, 0.9627], ["O", 0.139, 0.869, 0.7726], ["Zr", 0.0658, 0.5059, 0.8712], ["O", 0.6581, 0.3197, 0.6584], ["O", 0.8393, 0.1743, 0.6573], ["Zr", 0.9079, 0.0464, 0.8721], ["O", 0.3084, 0.5167, 0.7843], ["Zr", 0.418, 0.1363, 0.8194], ["O", 0.7441, 0.0734, 0.772], ["O", 0.6571, 0.8248, 0.6557], ["O", 0.3367, 0.6843, 0.6594], ["O", 0.0153, 0.003, 0.6574], ["O", 0.8806, 0.9089, 0.7727], ["Zr", 0.8443, 0.5324, 0.9271], ["O", 0.7895, 0.9808, 0.9119], ["O", 0.6799, 0.6292, 0.8163], ["O", 0.1829, 0.6731, 0.8439], ["O", 0.779, 0.6404, 0.7222], ["O", 0.4916, 0.6519, 0.704], ["Zr", 0.9616, 0.3266, 0.6873], ["O", 0.0193, 0.5138, 0.6588], ["O", 0.2026, 0.4373, 0.8509], ["O", 0.7303, 0.8836, 0.7102], ["O", 0.6485, 0.3804, 0.9078], ["O", 0.4879, 0.7775, 0.9098], ["O", 0.3356, 0.1567, 0.6596], ["O", 0.5033, 0.0044, 0.9631], ["Zr", 0.4798, 0.3441, 0.9326], ["O", 0.0865, 0.7942, 0.7108], ["O", 0.7252, 0.3509, 0.785], ["O", 0.4812, 0.5014, 0.9611], ["Zr", 0.6024, 0.9744, 0.9276], ["O", 0.1726, 0.648, 0.7459], ["Zr", 0.5496, 0.8803, 0.6892], ["Zr", 0.8295, 0.8383, 0.9348], ["Zr", 0.103, 0.8602, 0.8712], ["O", 0.616, 0.1086, 0.8969], ["O", 0.2983, 0.3523, 0.7284], ["Zr", 0.1963, 0.0015, 0.9343], ["O", 0.9771, 0.7448, 0.8308], ["O", 0.6327, 0.0808, 0.7092], ["O", 0.8885, 0.4249, 0.716], ["O", 0.9944, 0.6466, 0.8932], ["O", 0.2622, 0.9603, 0.8376], ["O", 0.9988, 0.3558, 0.7831], ["O", 0.8705, 0.6299, 0.7755], ["Mg", 0.7986, 0.5169, 0.8156], ["Zr", 0.7058, 0.2915, 0.8717], ["O", 0.0116, 0.9215, 0.9071], ["Zr", 0.5303, 0.1756, 0.69], ["Zr", 0.963, 0.8019, 0.7461], ["O", 0.6612, 0.3674, 0.9625]]}, "structure_after_r2scan": {"lattice_angstrom": [[9.228, 5.328, 0.0], [-9.228, 5.328, 0.0], [0.0, 0.0, 44.157]], "sites_fractional": [["Si", 0.0039, 0.5016, 0.6207], ["Si", 0.1689, 0.8329, 0.6213], ["Si", 0.0046, 0.9988, 0.6213], ["Si", 0.1651, 0.3304, 0.6201], ["Si", 0.335, 0.6684, 0.6219], ["Si", 0.3364, 0.1648, 0.6217], ["Si", 0.5036, 0.4975, 0.6202], ["Si", 0.6666, 0.8282, 0.6192], ["Si", 0.5023, 0.9972, 0.6206], ["Si", 0.6676, 0.3295, 0.6215], ["Si", 0.8349, 0.6663, 0.6202], ["Si", 0.8336, 0.1642, 0.6201], ["C", 0.1692, 0.667, 0.6067], ["C", 0.3357, 0.9988, 0.607], ["C", 0.1697, 0.1665, 0.6068], ["C", 0.3348, 0.4997, 0.6078], ["C", 0.501, 0.8314, 0.6063], ["C", 0.5018, 0.331, 0.6068], ["C", 0.6676, 0.6635, 0.6055], ["C", 0.8355, 0.9976, 0.6072], ["C", 0.6674, 0.1642, 0.6063], ["C", 0.8348, 0.498, 0.6075], ["C", 0.0024, 0.8323, 0.6066], ["C", 0.0004, 0.3329, 0.6063], ["Si", 0.1672, 0.6669, 0.5638], ["Si", 0.3336, 0.9998, 0.564], ["Si", 0.1675, 0.1666, 0.5639], ["Si", 0.3336, 0.5002, 0.5641], ["Si", 0.4996, 0.8329, 0.5636], ["Si", 0.5001, 0.3326, 0.5639], ["Si", 0.6666, 0.6658, 0.5632], ["Si", 0.8339, 0.9995, 0.5639], ["Si", 0.6665, 0.1662, 0.5637], ["Si", 0.8334, 0.4994, 0.5641], ["Si", 0.0006, 0.8332, 0.5639], ["Si", 0.9999, 0.3334, 0.5636], ["C", 0.1667, 0.5, 0.5494], ["C", 0.3333, 0.8333, 0.5494], ["C", 0.1667, 1.0, 0.5494], ["C", 0.3333, 0.3333, 0.5494], ["C", 0.5, 0.6667, 0.5494], ["C", 0.5, 0.1667, 0.5494], ["C", 0.6667, 0.5, 0.5494], ["C", 0.8333, 0.8333, 0.5494], ["C", 0.6667, 1.0, 0.5494], ["C", 0.8333, 0.3333, 0.5494], ["C", 0.0, 0.6667, 0.5494], ["C", 0.0, 0.1667, 0.5494], ["Si", 0.1667, 0.5, 0.5066], ["Si", 0.3333, 0.8333, 0.5066], ["Si", 0.1667, 1.0, 0.5066], ["Si", 0.3333, 0.3333, 0.5066], ["Si", 0.5, 0.6667, 0.5066], ["Si", 0.5, 0.1667, 0.5066], ["Si", 0.6667, 0.5, 0.5066], ["Si", 0.8333, 0.8333, 0.5066], ["Si", 0.6667, 1.0, 0.5066], ["Si", 0.8333, 0.3333, 0.5066], ["Si", 0.0, 0.6667, 0.5066], ["Si", 0.0, 0.1667, 0.5066], ["C", 0.1667, 0.6667, 0.4923], ["C", 0.3333, 0.0, 0.4923], ["C", 0.1667, 0.1667, 0.4923], ["C", 0.3333, 0.5, 0.4923], ["C", 0.5, 0.8333, 0.4923], ["C", 0.5, 0.3333, 0.4923], ["C", 0.6667, 0.6667, 0.4923], ["C", 0.8333, 0.0, 0.4923], ["C", 0.6667, 0.1667, 0.4923], ["C", 0.8333, 0.5, 0.4923], ["C", 0.0, 0.8333, 0.4923], ["C", 0.0, 0.3333, 0.4923], ["Si", 0.1667, 0.6667, 0.4495], ["Si", 0.3333, 0.0, 0.4495], ["Si", 0.1667, 0.1667, 0.4495], ["Si", 0.3333, 0.5, 0.4495], ["Si", 0.5, 0.8333, 0.4495], ["Si", 0.5, 0.3333, 0.4495], ["Si", 0.6667, 0.6667, 0.4495], ["Si", 0.8333, 0.0, 0.4495], ["Si", 0.6667, 0.1667, 0.4495], ["Si", 0.8333, 0.5, 0.4495], ["Si", 0.0, 0.8333, 0.4495], ["Si", 0.0, 0.3333, 0.4495], ["C", 1.0, 0.5, 0.4354], ["C", 0.1667, 0.8333, 0.4354], ["C", 0.0, 0.0, 0.4354], ["C", 0.1667, 0.3333, 0.4354], ["C", 0.3333, 0.6667, 0.4354], ["C", 0.3333, 0.1667, 0.4354], ["C", 0.5, 0.5, 0.4354], ["C", 0.6667, 0.8333, 0.4354], ["C", 0.5, 1.0, 0.4354], ["C", 0.6667, 0.3333, 0.4354], ["C", 0.8333, 0.6667, 0.4354], ["C", 0.8333, 0.1667, 0.4354], ["Si", 1.0, 0.5, 0.3925], ["Si", 0.1667, 0.8333, 0.3925], ["Si", 0.0, 0.0, 0.3925], ["Si", 0.1667, 0.3333, 0.3925], ["Si", 0.3333, 0.6667, 0.3925], ["Si", 0.3333, 0.1667, 0.3925], ["Si", 0.5, 0.5, 0.3925], ["Si", 0.6667, 0.8333, 0.3925], ["Si", 0.5, 1.0, 0.3925], ["Si", 0.6667, 0.3333, 0.3925], ["Si", 0.8333, 0.6667, 0.3925], ["Si", 0.8333, 0.1667, 0.3925], ["C", 0.1667, 0.6667, 0.3782], ["C", 0.3333, 0.0, 0.3782], ["C", 0.1667, 0.1667, 0.3782], ["C", 0.3333, 0.5, 0.3782], ["C", 0.5, 0.8333, 0.3782], ["C", 0.5, 0.3333, 0.3782], ["C", 0.6667, 0.6667, 0.3782], ["C", 0.8333, 0.0, 0.3782], ["C", 0.6667, 0.1667, 0.3782], ["C", 0.8333, 0.5, 0.3782], ["C", 0.0, 0.8333, 0.3782], ["C", 0.0, 0.3333, 0.3782], ["H", 0.1667, 0.6667, 0.354], ["H", 0.3333, 0.0, 0.354], ["H", 0.1667, 0.1667, 0.354], ["H", 0.3333, 0.5, 0.354], ["H", 0.5, 0.8333, 0.354], ["H", 0.5, 0.3333, 0.354], ["H", 0.6667, 0.6667, 0.354], ["H", 0.8333, 0.0, 0.354], ["H", 0.6667, 0.1667, 0.354], ["H", 0.8333, 0.5, 0.354], ["H", 0.0, 0.8333, 0.354], ["H", 0.0, 0.3333, 0.354], ["Si", 0.9943, 0.4988, 0.9982], ["Si", 0.166, 0.835, 0.0004], ["Si", 0.999, 0.9992, 0.9999], ["Si", 0.1657, 0.3365, 0.9994], ["Si", 0.3313, 0.6693, 0.0011], ["Si", 0.3338, 0.1673, 0.0013], ["Si", 0.4942, 0.5012, 0.9994], ["Si", 0.6637, 0.8348, 0.0003], ["Si", 0.4984, 0.0016, 0.9998], ["Si", 0.6637, 0.34, 0.9993], ["Si", 0.835, 0.668, 0.0003], ["Si", 0.8301, 0.1668, 0.9989], ["C", 0.162, 0.6655, 0.0135], ["C", 0.3329, 0.0009, 0.0148], ["C", 0.1655, 0.1682, 0.0133], ["C", 0.3308, 0.5013, 0.0145], ["C", 0.4992, 0.8355, 0.0147], ["C", 0.4971, 0.3363, 0.0143], ["C", 0.6649, 0.6667, 0.013], ["C", 0.8323, 0.0012, 0.0136], ["C", 0.6656, 0.1709, 0.013], ["C", 0.8324, 0.5016, 0.0141], ["C", 0.9989, 0.8342, 0.0148], ["C", 0.9977, 0.334, 0.0131], ["Si", 0.1651, 0.6659, 0.0566], ["Si", 0.3334, 1.0, 0.0571], ["Si", 0.1662, 0.1669, 0.0567], ["Si", 0.3328, 0.4998, 0.057], ["Si", 0.5001, 0.8339, 0.0571], ["Si", 0.4996, 0.334, 0.057], ["Si", 0.6661, 0.6663, 0.0566], ["Si", 0.8332, 0.0003, 0.0567], ["Si", 0.6667, 0.1677, 0.0563], ["Si", 0.8336, 0.5002, 0.0568], ["Si", 0.9997, 0.8333, 0.0571], ["Si", 0.9995, 0.3336, 0.0564], ["C", 0.1667, 0.5, 0.0712], ["C", 0.3333, 0.8333, 0.0712], ["C", 0.1667, 1.0, 0.0712], ["C", 0.3333, 0.3333, 0.0712], ["C", 0.5, 0.6667, 0.0712], ["C", 0.5, 0.1667, 0.0712], ["C", 0.6667, 0.5, 0.0712], ["C", 0.8333, 0.8333, 0.0712], ["C", 0.6667, 1.0, 0.0712], ["C", 0.8333, 0.3333, 0.0712], ["C", 0.0, 0.6667, 0.0712], ["C", 0.0, 0.1667, 0.0712], ["Si", 0.1667, 0.5, 0.114], ["Si", 0.3333, 0.8333, 0.114], ["Si", 0.1667, 1.0, 0.114], ["Si", 0.3333, 0.3333, 0.114], ["Si", 0.5, 0.6667, 0.114], ["Si", 0.5, 0.1667, 0.114], ["Si", 0.6667, 0.5, 0.114], ["Si", 0.8333, 0.8333, 0.114], ["Si", 0.6667, 1.0, 0.114], ["Si", 0.8333, 0.3333, 0.114], ["Si", 0.0, 0.6667, 0.114], ["Si", 0.0, 0.1667, 0.114], ["C", 0.1667, 0.6667, 0.1283], ["C", 0.3333, 0.0, 0.1283], ["C", 0.1667, 0.1667, 0.1283], ["C", 0.3333, 0.5, 0.1283], ["C", 0.5, 0.8333, 0.1283], ["C", 0.5, 0.3333, 0.1283], ["C", 0.6667, 0.6667, 0.1283], ["C", 0.8333, 0.0, 0.1283], ["C", 0.6667, 0.1667, 0.1283], ["C", 0.8333, 0.5, 0.1283], ["C", 0.0, 0.8333, 0.1283], ["C", 0.0, 0.3333, 0.1283], ["Si", 0.1667, 0.6667, 0.1711], ["Si", 0.3333, 0.0, 0.1711], ["Si", 0.1667, 0.1667, 0.1711], ["Si", 0.3333, 0.5, 0.1711], ["Si", 0.5, 0.8333, 0.1711], ["Si", 0.5, 0.3333, 0.1711], ["Si", 0.6667, 0.6667, 0.1711], ["Si", 0.8333, 0.0, 0.1711], ["Si", 0.6667, 0.1667, 0.1711], ["Si", 0.8333, 0.5, 0.1711], ["Si", 0.0, 0.8333, 0.1711], ["Si", 0.0, 0.3333, 0.1711], ["C", 1.0, 0.5, 0.1852], ["C", 0.1667, 0.8333, 0.1852], ["C", 0.0, 0.0, 0.1852], ["C", 0.1667, 0.3333, 0.1852], ["C", 0.3333, 0.6667, 0.1852], ["C", 0.3333, 0.1667, 0.1852], ["C", 0.5, 0.5, 0.1852], ["C", 0.6667, 0.8333, 0.1852], ["C", 0.5, 1.0, 0.1852], ["C", 0.6667, 0.3333, 0.1852], ["C", 0.8333, 0.6667, 0.1852], ["C", 0.8333, 0.1667, 0.1852], ["Si", 1.0, 0.5, 0.2281], ["Si", 0.1667, 0.8333, 0.2281], ["Si", 0.0, 0.0, 0.2281], ["Si", 0.1667, 0.3333, 0.2281], ["Si", 0.3333, 0.6667, 0.2281], ["Si", 0.3333, 0.1667, 0.2281], ["Si", 0.5, 0.5, 0.2281], ["Si", 0.6667, 0.8333, 0.2281], ["Si", 0.5, 1.0, 0.2281], ["Si", 0.6667, 0.3333, 0.2281], ["Si", 0.8333, 0.6667, 0.2281], ["Si", 0.8333, 0.1667, 0.2281], ["C", 0.1667, 0.6667, 0.2424], ["C", 0.3333, 0.0, 0.2424], ["C", 0.1667, 0.1667, 0.2424], ["C", 0.3333, 0.5, 0.2424], ["C", 0.5, 0.8333, 0.2424], ["C", 0.5, 0.3333, 0.2424], ["C", 0.6667, 0.6667, 0.2424], ["C", 0.8333, 0.0, 0.2424], ["C", 0.6667, 0.1667, 0.2424], ["C", 0.8333, 0.5, 0.2424], ["C", 0.0, 0.8333, 0.2424], ["C", 0.0, 0.3333, 0.2424], ["H", 0.1667, 0.6667, 0.2666], ["H", 0.3333, 0.0, 0.2666], ["H", 0.1667, 0.1667, 0.2666], ["H", 0.3333, 0.5, 0.2666], ["H", 0.5, 0.8333, 0.2666], ["H", 0.5, 0.3333, 0.2666], ["H", 0.6667, 0.6667, 0.2666], ["H", 0.8333, 0.0, 0.2666], ["H", 0.6667, 0.1667, 0.2666], ["H", 0.8333, 0.5, 0.2666], ["H", 0.0, 0.8333, 0.2666], ["H", 0.0, 0.3333, 0.2666], ["O", 0.465, 0.64, 0.8449], ["Zr", 0.1642, 0.6786, 0.6914], ["O", 0.8376, 0.1243, 0.8389], ["O", 0.3347, 0.6704, 0.9647], ["Zr", 0.1663, 0.0209, 0.69], ["O", 0.1773, 0.4853, 0.7048], ["Zr", 0.3297, 0.4341, 0.6883], ["Zr", 0.3594, 0.5794, 0.9286], ["O", 0.4262, 0.4612, 0.8981], ["O", 0.3793, 0.0847, 0.7745], ["O", 0.869, 0.3921, 0.8419], ["Zr", 0.687, 0.663, 0.6875], ["O", 0.1648, 0.3457, 0.9617], ["O", 0.2458, 0.9124, 0.9013], ["O", 0.833, 0.1654, 0.9613], ["O", 0.8259, 0.6693, 0.6569], ["Zr", 0.9966, 0.3101, 0.9338], ["Zr", 0.8307, 0.0257, 0.7382], ["Zr", 0.0951, 0.4443, 0.7508], ["Zr", 0.7787, 0.4427, 0.7493], ["O", 0.5093, 0.9917, 0.6583], ["O", 0.1633, 0.5001, 0.9104], ["O", 0.0833, 0.059, 0.8574], ["O", 0.7826, 0.8224, 0.8551], ["Zr", 0.2903, 0.8718, 0.7521], ["O", 0.3595, 0.0542, 0.714], ["Zr", 0.7726, 0.2141, 0.8049], ["Zr", 0.2364, 0.2756, 0.8704], ["O", 0.297, 0.1915, 0.9081], ["O", 0.1726, 0.8333, 0.6587], ["Mg", 0.4009, 0.2177, 0.7418], ["O", 0.356, 0.272, 0.837], ["O", 0.5906, 0.1505, 0.835], ["Zr", 0.3034, 0.6018, 0.8191], ["Mg", 0.1507, 0.7809, 0.8107], ["O", 0.8759, 0.3647, 0.9037], ["O", 0.1556, 0.3306, 0.6577], ["O", 0.9711, 0.4818, 0.9604], ["O", 0.0338, 0.2186, 0.8971], ["O", 0.1682, 0.8468, 0.9639], ["O", 0.012, 0.9937, 0.7222], ["O", 0.3403, 0.1685, 0.9637], ["O", 0.3211, 0.779, 0.7896], ["O", 0.359, 0.8039, 0.7132], ["Zr", 0.6113, 0.6012, 0.8647], ["O", 0.8445, 0.6728, 0.9626], ["O", 0.981, 0.2319, 0.7264], ["O", 0.6669, 0.8378, 0.9628], ["O", 0.5962, 0.3145, 0.7249], ["O", 0.5087, 0.4963, 0.658], ["Zr", 0.8322, 0.788, 0.8112], ["O", 0.6521, 0.4379, 0.856], ["O", 0.731, 0.6471, 0.9093], ["O", 0.0003, 0.9874, 0.9624], ["O", 0.1164, 0.8598, 0.7734], ["Zr", 0.0503, 0.4947, 0.8704], ["O", 0.6606, 0.3133, 0.6584], ["O", 0.8379, 0.1719, 0.6572], ["Zr", 0.8908, 0.0354, 0.8709], ["O", 0.2368, 0.4731, 0.7823], ["Zr", 0.4069, 0.133, 0.8183], ["O", 0.7428, 0.0734, 0.7734], ["O", 0.6536, 0.8091, 0.6562], ["O", 0.3366, 0.6801, 0.6596], ["O", 0.0241, 0.0027, 0.658], ["O", 0.8551, 0.891, 0.7707], ["Zr", 0.8362, 0.5251, 0.9273], ["O", 0.7766, 0.9658, 0.9109], ["O", 0.6605, 0.6099, 0.8171], ["O", 0.1701, 0.6582, 0.8422], ["O", 0.7887, 0.6206, 0.7209], ["O", 0.4859, 0.6226, 0.7048], ["Zr", 0.9683, 0.3225, 0.686], ["O", 0.02, 0.5089, 0.6584], ["O", 0.1784, 0.4185, 0.8498], ["O", 0.7199, 0.8506, 0.7113], ["O", 0.6403, 0.3669, 0.9091], ["O", 0.4798, 0.7622, 0.9091], ["O", 0.3404, 0.1589, 0.6591], ["O", 0.4998, 0.9998, 0.9631], ["Zr", 0.472, 0.338, 0.9328], ["O", 0.1106, 0.8241, 0.7124], ["O", 0.6657, 0.3295, 0.7886], ["O", 0.4749, 0.4959, 0.9612], ["Zr", 0.5903, 0.958, 0.9278], ["O", 0.1273, 0.6417, 0.7422], ["Zr", 0.5393, 0.8486, 0.6899], ["Zr", 0.8212, 0.8291, 0.9348], ["Zr", 0.0928, 0.8543, 0.8709], ["O", 0.6066, 0.0954, 0.8976], ["O", 0.2906, 0.2702, 0.7137], ["Zr", 0.1876, 0.9954, 0.9343], ["O", 0.9669, 0.7356, 0.8319], ["O", 0.6496, 0.0554, 0.7101], ["O", 0.8993, 0.421, 0.7149], ["O", 0.9859, 0.6374, 0.8928], ["O", 0.2534, 0.9551, 0.8367], ["O", 0.919, 0.3821, 0.7763], ["O", 0.8518, 0.625, 0.7774], ["Mg", 0.7705, 0.4974, 0.8178], ["Zr", 0.6916, 0.2783, 0.873], ["O", 0.0008, 0.9094, 0.907], ["Zr", 0.5537, 0.1638, 0.6908], ["Zr", 0.9529, 0.7979, 0.7441], ["O", 0.6571, 0.3677, 0.9629]]}, "definitions": "The barrier for holes is the channel's valence edge less the insulator's, and that for electrons is the insulator's conduction edge less the channel's. By our own rule, the glass's valence edge passes over one filled level for every 20 anions, which in oxides usually puts it 0.2 to 0.7 eV under the highest, and with nitrogen can put it further. Its conduction edge passes over up to as many empty levels that are spread over fewer than ten atoms.", "run_times": ["r²SCAN and HSE06 on the channel's crystal (8 atoms): 8 s on 16 vCPUs (Intel Xeon).", "melt, quench and vibrations of the glass with PET-MAD, 6 runs (104 atoms): 2,527 to 2,628 s each on 4 vCPUs (AMD EPYC).", "r²SCAN relaxation of the glass in the DFT code, 6 runs (104 atoms): 164 to 568 s each on 16 vCPUs (AMD EPYC).", "levels of the glass in the DFT code, once with HSE06 and twice with dielectric-dependent PBE0, 6 runs (104 atoms): 197 to 679 s each on 16 vCPUs (AMD EPYC, Intel Xeon).", "melt and quench of the insulator on the channel with PET-MAD, 10 runs (273 atoms): 1,093 to 2,692 s each on 16 vCPUs (AMD EPYC).", "r²SCAN relaxation of the stack in the DFT code, 10 runs (369 atoms): 146 to 376 s each on 16 vCPUs (AMD EPYC, Intel Xeon)."]}